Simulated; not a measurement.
{"formula": "C5H4NO3PSn", "space_group": "P2_1/c", "property": "effective masses", "method": {"name": "r²SCAN+rVV10 without spin–orbit coupling or phonons, as the bare bands' conductivity masses, averaged over each edge's carriers at 300 K", "program": "The DFT code and BoltzTraP2 26.3.1"}, "notes": ["A carrier's mass is the harmonic mean over directions.", "The distance to the next band is the least at one k-point, among the states within 0.1 eV of the edge.", "Coordinates of k are in the reciprocal axes of the conventional cell.", "The remaining notes are on the crystal's structure and ground state.", "The gap in r²SCAN+rVV10 is typically 20 to 30% too narrow, by our tests."], "caution": "Some of these results are doubtful; see the notes after them.", "structure": {"cell": {"a": 4.932, "b": 10.772, "c": 13.93, "beta": 93.43}, "sites": [["N", "4e", 0.0938, 0.1105, 0.2534], ["H", "4e", 0.0234, 0.7155, 0.7936], ["H", "4e", 0.2453, 0.5593, 0.7961], ["H", "4e", 0.3797, 0.6149, 0.4405], ["H", "4e", 0.4194, 0.069, 0.8319], ["Sn", "4e", 0.2261, 0.6524, 0.1129], ["C", "4e", 0.1144, 0.208, 0.1954], ["C", "4e", 0.2608, 0.0144, 0.2437], ["C", "4e", 0.3014, 0.2154, 0.1248], ["C", "4e", 0.4491, 0.011, 0.1733], ["C", "4e", 0.4699, 0.113, 0.1133], ["P", "4e", 0.3257, 0.1462, 0.5525], ["O", "4e", 0.1621, 0.1695, 0.4573], ["O", "4e", 0.2096, 0.0432, 0.6133], ["O", "4e", 0.3741, 0.6309, 0.9649]], "relaxed_in": "r²SCAN+rVV10", "starting_structure": "a measured one from the Crystallography Open Database"}, "values": {"electron_mass_mₑ": 6.9, "electron_masses_by_direction_mₑ": {"at 6° from a": 4.5, "along b": 8.8, "at 6° from the normal to the ab plane": 9.6}, "electron_density_of_states_mass_mₑ": 8.4, "effective_density_of_conduction_states_at_300_K_per_cm3": 6.1e+20, "conduction_bottom_at": "near k = (0.05, 0, −0.5)", "distance_to_the_next_conduction_band_eV": 0.0, "hole_mass_mₑ": 5.8, "hole_masses_by_direction_mₑ": {"at 22° from a": 4.2, "along b": 5.7, "at 6° from [101]": 9.9}, "hole_density_of_states_mass_mₑ": 6.4, "effective_density_of_valence_states_at_300_K_per_cm3": 4e+20, "valence_top_at": "near k = (0.14, 0, 0.33)", "distance_to_the_next_valence_band_eV": 0.0}, "ground_state": {"method": "r²SCAN+rVV10", "program": "dft", "energy_above_hull_meV_per_atom": 174, "magnetic_order": "none"}, "notes_on_the_results": {"on_the_method": {"known_error": "We have no test on bands as narrow as its electrons' and holes', whose masses depend strongly on the functional, and whose real carriers often hop as small polarons."}}, "run_times": {"this_property": ["r²SCAN+rVV10 single point with band energies, 6 runs (60 atoms, 16 k-points): from 14 s (bands at 2 k-points) to 95 s (bands at 320 k-points) on 16 vCPUs (AMD EPYC), summing to 5.4 min.", "BoltzTraP2, band interpolation and Boltzmann transport (60 atoms, 10 bands, 436 irreducible k-points): 4 s on 4 vCPUs (AMD EPYC).", "Together these used 87 vCPU-minutes."]}}